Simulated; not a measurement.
{"formula": "HfPdCuAl", "space_group": "P-6m2", "property": "Bader charges", "method": {"name": "r²SCAN, with Bader's analysis of the density", "program": "our DFT code", "known_error": "In our tests on over 100 crystals, our DFT code's and VASP's mean charges of an element differed by 0.01 e in the median, and by about 0.3 e at most, in perchlorates, where our DFT code's match a calculation with all the electrons."}, "notes": ["Sites are numbered by element in the order of the structure's list, and are given only where an element's atoms differ by 0.05 e or more.", "A Bader charge is not an oxidation state: in a salt it's usually smaller, and in an alloy it also counts how the atoms share the space.", "Our own script averages the atoms' charges, and gives any maximum of the density on a bond between two like atoms of a non-metal or metalloid to those atoms.", "Electrons between the atoms, as in an electride, count as an atom's unless the density has a maximum there.", "The values leave out spin–orbit coupling."], "structure": {"cell": {"a": 4.228, "c": 8.251}, "sites": [["Hf", "1a", 0, 0, 0], ["Hf", "1d", "1/3", "2/3", 0.5], ["Pd", "2g", 0, 0, 0.3305], ["Cu", "2h", "1/3", "2/3", 0.1581], ["Al", "2i", "2/3", "1/3", 0.2309]], "relaxed_in": "r²SCAN", "starting_structure": "a calculated one from the Open Quantum Materials Database"}, "values": {"mean_charges_e": {"Hf": 1.72, "Pd": -1.92, "Cu": -1.26, "Al": 1.46}, "charges_of_unlike_sites_e": {"Hf1": 1.65, "Hf2": 1.79}, "mean_basin_volumes_Å3": {"Hf": 14.1, "Pd": 23.3, "Cu": 17.4, "Al": 9.1}}, "ground_state": {"method": "r²SCAN", "program": "our DFT code", "energy_above_hull_meV_per_atom": 22, "magnetic_order": "none"}, "run_times": {"this_property": ["Our DFT code, r²SCAN single point with Bader charges (8 atoms, 864 k-points): 28 s on 4 vCPUs (AMD EPYC)."]}}